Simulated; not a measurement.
{"material": "amorphous Si₈₇Li₁₃ oxide", "family": "silicate glasses and oxynitrides", "design": {"base": "Si", "second": "Li", "second_percent": 13, "third": null, "third_percent": 0, "fourth": null, "fourth_percent": 0, "nitrogen": 0}, "nominal_atomic_percent": {"Li": 4.63, "O": 64.35, "Si": 31.02}, "method": "One cell of this glass, which learned potentials quenched from the melt and DFT then relaxed. One cell's values scatter about the glass's. Springs kept the hot anions from pairing. So fast a quench leaves more disorder than a real glass has, and the composition may really crystallise or unmix. VASP then calculated the cells in r²SCAN+rVV10 at one k-point, without spin. A cell counts as relaxed if no force is over 0.15 eV/Å. A learned potential proposes how the ions follow a strain or a field, and directions in which it slides are pinned. That can leave one cell's modulus a fifth too high. The moduli are Voigt's averages, an upper bound. Neighbours are counted within 1.32 times the cation's usual distance to its three nearest anions, and their means are over the cations. The mean bond length averages each kind of bond's median. The formation energy is from the elements' crystals and molecules, whose runs had their own cutoff and k-meshes, with no correction. The electrons' responses are plain r²SCAN's. The spectrum is of independent electrons on a finer mesh, with the empty bands raised by HSE06's shift. Tauc's line is fitted where α is 30,000 to 200,000 per cm, and no gap is given where it ends well below the cells' lowest transitions. The index is at 633 nm, from ε∞ in a finite field, with that spectrum's dispersion.", "check_against_measurements": {"summary": "Against measurements on dense films and bulk glasses of oxides and oxynitrides, this method's mean error, and its root-mean-square error in a change, were: density 1% low and 5% (45 cases); Young's modulus 18% low and 21% (29 cases); index 1% high and 3% (34 cases); dielectric constant κ 3% low and 37% (76 cases); Tauc gap 13% low and 23% (31 cases, and 1 with no value). Over amorphous materials of all sorts, they were 1% high and 2% for 50 bond lengths, and 1% high and 13% for 53 coordination numbers. No formation energy or thermal conductivity was compared.", "properties": {"density": {"bar": "met", "least_change_taken_as_resolved": "12%"}, "Young's modulus": {"bar": "missed, with an error in a change of 21% (23% among films), against a bar of 11% and 64% for predicting no change", "least_change_taken_as_resolved": "26%"}, "refractive index": {"bar": "missed, with an error in a change of 4.1% among films, against a bar of 3.5% and 19% for predicting no change", "least_change_taken_as_resolved": "7%"}, "dielectric constant κ": {"bar": "missed, with an error in a change of 37% (45% among films), against a bar of 15% and 90% for predicting no change", "least_change_taken_as_resolved": "45%"}, "Tauc gap": {"bar": "missed, with an error in a change of 23%, against a bar of 9% and 39% for predicting no change", "least_change_taken_as_resolved": "26%"}, "mean bond length": {"bar": "missed, with an error in a change of 2.7% among films, against a bar of 2% and 22% for predicting no change", "least_change_taken_as_resolved": "4%"}, "mean coordination number": {"bar": "missed, with an error in a change of 13% (15% among films), against a bar of 10% and 69% for predicting no change", "least_change_taken_as_resolved": "17%"}}}, "atoms_in_the_cell": {"Li": 4, "O": 64, "Si": 31}, "density_g_per_cm3": 2.22, "youngs_modulus_gpa": 67.797, "mean_coordination": 3.857, "mean_bond_length_angstrom": 1.658, "formation_energy_ev_per_atom": -2.914, "bulk_modulus_gpa": 44.181, "shear_modulus_gpa": 27.244, "failures": [], "structure_from_the_learned_potential": {"cubic_cell_side_angstrom": 11.298, "positions_angstrom": {"Li": [[1.854, 2.854, 6.83], [5.616, 9.49, 11.115], [0.169, 5.647, 6.346], [1.986, 10.579, 7.518]], "O": [[5.536, 6.991, 8.551], [10.631, 0.443, 6.56], [2.564, 11.117, 2.795], [4.408, 3.441, 3.36], [8.314, 5.954, 5.184], [7.2, 0.001, 2.644], [8.43, 4.758, 2.884], [0.943, 1.694, 2.029], [5.538, 3.023, 8.324], [8.141, 11.159, 7.054], [2.271, 1.274, 7.706], [9.176, 0.207, 4.343], [2.565, 8.606, 2.238], [5.822, 7.049, 5.954], [5.234, 3.881, 10.822], [2.94, 6.666, 8.488], [10.993, 9.713, 4.821], [0.509, 0.794, 4.341], [5.065, 0.94, 3.661], [4.905, 9.823, 2.937], [9.923, 0.203, 1.888], [6.765, 8.487, 0.555], [9.66, 5.039, 7.249], [2.248, 4.551, 2.36], [10.289, 1.863, 0.103], [1.002, 5.415, 9.617], [4.658, 5.385, 1.743], [5.066, 2.366, 5.771], [6.741, 9.01, 7.302], [1.727, 8.765, 11.071], [7.918, 6.705, 7.958], [1.112, 1.232, 10.114], [3.246, 4.146, 9.034], [7.16, 7.055, 2.826], [11.107, 4.9, 3.035], [6.17, 5.098, 4.242], [8.585, 8.936, 5.476], [10.487, 7.244, 8.656], [9.65, 3.767, 4.996], [1.121, 6.608, 1.324], [4.33, 6.3, 10.735], [6.843, 5.841, 0.442], [11.21, 8.825, 1.659], [3.791, 10.212, 0.577], [4.124, 8.693, 9.843], [1.21, 8.994, 7.764], [2.763, 10.759, 9.467], [8.841, 9.379, 2.669], [9.914, 0.775, 9.019], [3.781, 5.854, 4.255], [10.937, 3.221, 9.353], [3.772, 1.818, 9.946], [9.088, 7.23, 1.172], [2.712, 1.903, 4.342], [9.941, 9.604, 7.962], [1.567, 4.738, 7.089], [0.097, 4.392, 0.496], [7.347, 3.765, 6.507], [6.461, 10.428, 5.054], [10.119, 7.493, 3.69], [10.762, 7.599, 6.245], [9.853, 2.636, 2.605], [9.58, 5.308, 9.879], [4.845, 4.777, 6.5]], "Si": [[10.644, 1.626, 1.641], [9.781, 4.027, 3.374], [4.331, 2.18, 4.331], [0.83, 5.094, 1.779], [9.831, 8.193, 2.228], [8.675, 4.593, 6.028], [3.744, 4.845, 2.931], [11.068, 8.431, 7.708], [7.53, 5.798, 3.737], [5.941, 10.903, 3.596], [7.499, 9.919, 6.194], [2.49, 1.067, 9.256], [5.745, 3.453, 6.785], [2.997, 9.615, 10.549], [8.764, 10.959, 2.856], [9.64, 11.161, 7.715], [10.054, 8.399, 5.035], [10.89, 1.717, 9.921], [1.334, 8.189, 1.248], [3.482, 9.945, 2.177], [6.544, 7.412, 7.398], [10.634, 11.274, 5.02], [1.72, 1.072, 3.336], [11.04, 4.61, 10.199], [4.186, 7.135, 9.378], [2.158, 5.228, 8.474], [4.461, 3.234, 9.544], [5.09, 5.772, 5.247], [7.412, 7.219, 1.172], [9.348, 6.121, 8.481], [5.317, 5.332, 0.272]]}}, "structure_relaxed_by_dft": {"cubic_cell_side_angstrom": 11.286, "positions_angstrom": {"Li": [[1.785, 2.835, 6.811], [5.627, 9.506, 11.062], [0.167, 5.665, 6.309], [2.054, 10.546, 7.497]], "O": [[5.544, 6.958, 8.559], [10.609, 0.477, 6.537], [2.562, 11.107, 2.763], [4.413, 3.444, 3.365], [8.307, 5.948, 5.189], [7.191, 11.284, 2.625], [8.42, 4.752, 2.887], [0.942, 1.705, 2.004], [5.531, 3.012, 8.327], [8.129, 11.147, 7.045], [2.266, 1.268, 7.698], [9.159, 0.213, 4.329], [2.572, 8.581, 2.241], [5.812, 7.05, 5.956], [5.215, 3.884, 10.821], [2.944, 6.651, 8.456], [10.973, 9.707, 4.824], [0.508, 0.79, 4.307], [5.066, 0.941, 3.65], [4.898, 9.802, 2.942], [9.923, 0.19, 1.875], [6.761, 8.498, 0.562], [9.658, 5.042, 7.25], [2.248, 4.534, 2.364], [10.255, 1.876, 0.099], [1.005, 5.415, 9.602], [4.651, 5.397, 1.752], [5.067, 2.36, 5.767], [6.717, 9.007, 7.307], [1.728, 8.736, 11.062], [7.918, 6.709, 7.948], [1.098, 1.237, 10.11], [3.236, 4.137, 9.021], [7.151, 7.049, 2.826], [11.096, 4.883, 3.039], [6.164, 5.094, 4.249], [8.57, 8.908, 5.488], [10.478, 7.252, 8.658], [9.639, 3.755, 4.998], [1.119, 6.589, 1.328], [4.299, 6.301, 10.731], [6.826, 5.849, 0.434], [11.205, 8.809, 1.673], [3.793, 10.182, 0.568], [4.116, 8.684, 9.805], [1.246, 8.967, 7.78], [2.746, 10.748, 9.467], [8.833, 9.362, 2.68], [9.893, 0.787, 9.005], [3.773, 5.854, 4.259], [10.924, 3.23, 9.337], [3.755, 1.816, 9.951], [9.079, 7.22, 1.171], [2.712, 1.898, 4.323], [9.965, 9.613, 7.931], [1.556, 4.731, 7.066], [0.106, 4.376, 0.495], [7.344, 3.757, 6.519], [6.456, 10.413, 5.045], [10.108, 7.474, 3.696], [10.769, 7.592, 6.247], [9.838, 2.62, 2.609], [9.57, 5.317, 9.883], [4.843, 4.772, 6.502]], "Si": [[10.626, 1.623, 1.63], [9.767, 4.013, 3.377], [4.333, 2.176, 4.326], [0.831, 5.075, 1.783], [9.822, 8.177, 2.234], [8.67, 4.585, 6.033], [3.74, 4.844, 2.936], [11.081, 8.427, 7.707], [7.522, 5.793, 3.739], [5.938, 10.889, 3.585], [7.485, 9.903, 6.192], [2.476, 1.066, 9.253], [5.741, 3.445, 6.787], [2.99, 9.593, 10.529], [8.755, 10.945, 2.842], [9.633, 11.165, 7.696], [10.044, 8.385, 5.04], [10.865, 1.728, 9.909], [1.336, 8.168, 1.256], [3.483, 9.924, 2.171], [6.537, 7.406, 7.402], [10.621, 11.274, 5.003], [1.722, 1.076, 3.308], [11.03, 4.615, 10.191], [4.179, 7.12, 9.36], [2.154, 5.218, 8.452], [4.449, 3.228, 9.542], [5.082, 5.773, 5.251], [7.401, 7.22, 1.171], [9.344, 6.126, 8.478], [5.299, 5.338, 0.278]]}}, "run_times": ["melt and quench on the learned potential PET-MAD-S 1.6 (with VASP's single points, to correct its pressure), 6 runs (99 to 102 atoms): 6,910 to 7,664 s each on 4 vCPUs (AMD EPYC).", "r²SCAN+rVV10 relaxation in VASP, 6 runs (99 to 102 atoms): 218 to 814 s each on 16 vCPUs (AMD EPYC, Intel Xeon).", "r²SCAN response to a field in VASP, 4 runs (99 to 102 atoms): 587 to 1,632 s each on 16 vCPUs (AMD EPYC, Intel Xeon).", "r²SCAN response to a field in VASP (again, by damped steps, as the Born charges had missed their sum rule), 4 runs (99 to 102 atoms): 916 to 2,274 s each on 16 vCPUs (AMD EPYC, Intel Xeon).", "r²SCAN+rVV10 force constants in VASP, 4 runs (99 to 102 atoms): 492 to 1,027 s each on 16 vCPUs (AMD EPYC, Intel Xeon).", "r²SCAN+rVV10 elastic constants in VASP, 6 runs (99 to 102 atoms): 599 to 1,128 s each on 16 vCPUs (AMD EPYC, Intel Xeon).", "HSE06 levels in VASP, 4 runs (99 to 102 atoms): 113 to 153 s each on 16 vCPUs (AMD EPYC, Intel Xeon).", "r²SCAN optical spectrum in VASP, 4 runs (99 to 102 atoms): 320 to 1,031 s each on 16 vCPUs (AMD EPYC, Intel Xeon)."]}